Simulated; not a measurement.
{"formula": "TiPd5In4", "space_group": "P4/mmm", "property": "relaxed structure and formation energy", "method": {"name": "r²SCAN", "program": "dft", "known_error": "On alloys and other crystals with few anions or none in our tests, it missed measured formation enthalpies by 0.05 eV per atom and volumes by 1.5% on average. Its competing phases and elements may have used any of our builds. Put on one zero, their energies agreed within 0.13 meV per atom in nine of ten, but about one magnetic run in fifty ended in another state."}, "notes": ["A learned potential took the relaxation's first steps, and DFT finished it. No distortion of lower symmetry was looked for, except any that an order of spins or orbitals brings, so the crystal may be unstable against one.", "The hull is built from a list of measured and predicted phases of these elements, in the same method. Most of those were relaxed by a learned potential and then loosely by DFT, which in a few left the potential's cell as it was.", "In our tests the cohesive energies of 22 transition metals missed by 0.4 eV per atom on average, and a compound carries its elements' errors in proportion.", "The states at the Fermi level are averaged over about 0.1 eV.", "A label such as Pd1 counts that element's sites, in the structure's order.", "The formation energy is relative to ω-Ti (lower in r²SCAN than its usual form), fcc Pd (ferromagnetic in r²SCAN, unlike the real metal; the moments lower that metal by about 10 meV per Pd atom) and tetragonal In.", "Our list of phases has no other structure of this formula, so none was compared."], "values": {"formation_energy_eV_per_atom": -0.578, "energy_above_hull_meV_per_atom": 14, "cohesive_energy_eV_per_atom": 4.06, "band_gap_eV": 0.0, "states_at_fermi_level_per_eV_per_atom": 0.41, "unenhanced_sommerfeld_coefficient_mJ_per_K2_per_mol_of_atoms": 0.96, "density_g_per_cm3": 10.08, "volume_Å3_per_atom": 17.13, "magnetic_order": "none", "dimensions_of_bonding": 3, "is_polar": false, "nearest_neighbours_Å": {"Ti–Pd": 2.7, "Pd–In": 2.81}, "neighbours": {"Ti": "8 Pd at 2.70 Å, 2 In at 3.10 Å and 4 Ti at 3.27 Å", "Pd1": "8 In at 2.83 Å and 6 Pd (2 at 3.24 and 4 at 3.27 Å)", "Pd2": "4 Ti at 2.70 Å, 1 Pd at 2.79 Å and 4 In at 2.87 Å", "Pd3": "8 In (4 at 2.81 and 4 at 2.85 Å) and 5 Pd (1 at 3.24 and 4 at 3.27 Å)", "In1": "8 Pd (4 at 2.85 and 4 at 2.87 Å), 1 Ti at 3.10 Å and 5 In (4 at 3.27 and 1 at 3.28 Å)", "In2": "8 Pd (4 at 2.81 and 4 at 2.83 Å) and 6 In (4 at 3.27 and 2 at 3.28 Å)"}, "lowest_mixture_of_other_formulas": [{"formula": "Pd2TiIn", "space_group": "Fm-3m", "share_of_atoms": 0.4, "formation_energy_eV_per_atom": -0.619, "structure_is_from": "the Materials Project"}, {"formula": "Pd13In9", "space_group": "P-3m1", "share_of_atoms": 0.314, "formation_energy_eV_per_atom": -0.588, "structure_is_by_analogy": true}, {"formula": "Pd2In3", "space_group": "P-3m1", "share_of_atoms": 0.286, "formation_energy_eV_per_atom": -0.556, "structure_is_from": "the Materials Project"}], "energy_above_that_mixture_meV_per_atom": 14}, "structure": {"cell": {"a": 3.267, "c": 16.044}, "sites": [["Ti", "1a", 0, 0, 0], ["Pd", "1d", 0.5, 0.5, 0.5], ["Pd", "2h", 0.5, 0.5, 0.087], ["Pd", "2h", 0.5, 0.5, 0.2978], ["In", "2g", 0, 0, 0.1933], ["In", "2g", 0, 0, 0.3979]], "relaxed_in": "r²SCAN", "before_relaxation": {"source": "a calculated one from the Alexandria database", "space_group": "P4/mmm", "cell": {"a": 3.3, "c": 16.168}, "sites": [["Ti", "1a", 0, 0, 0], ["Pd", "1d", 0.5, 0.5, 0.5], ["Pd", "2h", 0.5, 0.5, 0.0865], ["Pd", "2h", 0.5, 0.5, 0.2969], ["In", "2g", 0, 0, 0.1927], ["In", "2g", 0, 0, 0.3977]]}}, "notes_on_the_results": {"notes": ["The relaxed crystal is itself among the listed phases, one from Alexandria.", "No lower state came from starting with parallel or opposed spins."]}, "run_times": {"relaxation_and_ground_state": ["The learned potential PET-MAD, first guess at the structure, which DFT may not use (10 atoms): 11 s on 4 vCPUs (Intel Xeon).", "r²SCAN single point, 6 runs (10 atoms): from 11 s (256 k-points, light settings) to 24 s (256 k-points, spin-polarised, light settings) on 4 vCPUs (AMD EPYC), summing to 1.9 min.", "r²SCAN single point, 4 runs (20 atoms, 128 k-points, spin-polarised, light settings): 13 to 19 s each on 16 vCPUs (AMD EPYC), summing to 63 s.", "r²SCAN relaxation (10 atoms, 256 k-points, 5 steps): 11 s on 16 vCPUs (AMD EPYC).", "r²SCAN single point with band energies (10 atoms, 288 k-points, bands at 141 k-points): 11 s on 16 vCPUs (AMD EPYC).", "Together these used 31 vCPU-minutes."]}}